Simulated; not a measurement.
{"series": "A molecule breaks one of a surface atom's bonds (the etchant: H₂O₂; the proton's relay: none; the atom's end groups: H; the atom's bonds to the solid: 3; the kind of bond: one to the solid)", "what_changes": "the surface and its site, and where an atom has unlike bonds the one that breaks", "about": "These values are gathered from the members' own records, and the series may have further members that aren't given here. A pair of members is compared in the methods that have both. The methods disagree on it if two put it in opposite orders, each by more than any stated margin, and it's otherwise too close to tell if one is within that margin. Signs are counted likewise. A percentage is null where the mean size is within the margin. Agreement between methods doesn't show that they're right.", "quantities": [{"quantity": "the adsorption energy, in eV", "methods_and_checks": ["Plane-wave PAW DFT on slabs in the DFT code, with no zero-point terms. A learned potential proposed the structures, r²SCAN+rVV10 converged them, and any other method is a single point on those. Where 17 saddles from the same search were set against experiments, mostly for small molecules on silicon and metals, r²SCAN+rVV10's energy from the gas was off by 0.38 eV on average (70% of their mean size), and too low in 16. Against seven measured activation energies of eliminations from silanes, halodisilanes and germanes in the gas, r²SCAN+rVV10 with zero-point terms was off by 0.18 eV on average (8%), and missed our mark on the changes between like reactions (0.28 eV off, or about 100% of their mean size). On those molecules ωB97M-V (7%) and CCSD(T) (5%) met our marks. The highest step of one atom's removal didn't predict the measured activation energies of eight whole etches of Si and SiO₂, and missed our mark. Three of those, all by halogens or their atoms, had a stage for which no path to a stable product was found, and the other five were off by 0.8 eV on average (about 80%). RPBE has no dispersion term, so can put a state that dispersion binds, as it does a large adsorbed molecule, far too high. The methods' agreement is therefore also counted without it."], "members": [{"member": "Si(100)-(2×1), with one H on each dimer atom; site 1; (*Si)₂(*SiH)SiH; bond to *Si (a back bond)", "note": "Its own record lists a doubt. A search for the etchant's first reaction there has a record of its own.", "r²SCAN+rVV10": -0.3, "HSE06-D3(BJ)": -0.27, "rev-vdW-DF2": -0.27, "RPBE": 0.14, "ωB97M-V": -0.3}, {"member": "Si(100)-(2×1), with one H on each dimer atom; site 1; (*Si)₂(*SiH)SiH; bond to *SiH (a dimer bond)", "note": "Its own record lists a doubt.", "r²SCAN+rVV10": -0.3, "HSE06-D3(BJ)": -0.27, "rev-vdW-DF2": -0.27, "RPBE": 0.14}, {"member": "Si(111), with one H on each top Si atom; site 1; (*Si)₃SiH; bond to *Si (a back bond)", "note": "Its own record lists a doubt. A search for the etchant's first reaction there has a record of its own.", "r²SCAN+rVV10": -0.2, "HSE06-D3(BJ)": -0.17, "rev-vdW-DF2": -0.17, "RPBE": 0.16, "ωB97M-V": -0.2}, {"member": "Si₀.₅Ge₀.₅(100)-(2×1), with one H on each dimer atom; site 1; (*Ge)₂(*SiH)GeH; bond to *Ge (a back bond)", "note": "Its own record lists a doubt.", "r²SCAN+rVV10": -0.3, "HSE06-D3(BJ)": -0.27, "rev-vdW-DF2": -0.27, "RPBE": 0.11}, {"member": "Si₀.₅Ge₀.₅(100)-(2×1), with one H on each dimer atom; site 2; (*Ge)(*GeH)(*Si)SiH; bond to *GeH (a dimer bond)", "note": "Its own record lists a doubt. A search for the etchant's first reaction there has a record of its own.", "r²SCAN+rVV10": -0.32, "HSE06-D3(BJ)": -0.28, "rev-vdW-DF2": -0.28, "RPBE": 0.11, "ωB97M-V": -0.31}, {"member": "Si₀.₅Ge₀.₅(100)-(2×1), with one H on each dimer atom; site 3; (*Si)₂(*SiH)GeH; bond to *Si (a back bond)", "note": "Its own record lists a doubt. A search for the etchant's first reaction there has a record of its own.", "r²SCAN+rVV10": -0.31, "HSE06-D3(BJ)": -0.27, "rev-vdW-DF2": -0.27, "RPBE": 0.13, "ωB97M-V": -0.31}], "agreement": {"margin": 0.03, "all methods but RPBE": {"on_each_member's_sign": {"agree": 6, "disagree": 0}, "on_each_pair's_order": {"agree": 5, "disagree": 0, "too_close_to_tell": 10}}, "all methods": {"on_each_member's_sign": {"agree": 0, "disagree": 6}, "on_each_pair's_order": {"agree": 2, "disagree": 0, "too_close_to_tell": 13}}, "HSE06-D3(BJ) against r²SCAN+rVV10": {"on_each_member's_sign": {"agree": 6, "disagree": 0}, "on_each_pair's_order": {"agree": 5, "disagree": 0, "too_close_to_tell": 10}, "mean_difference": 0.0333, "mean_absolute_difference_as_percent_of_the_mean_size": 11.6, "mean_absolute_difference_in_changes_between_members_as_percent_of_their_mean_size": 12.7}, "rev-vdW-DF2 against r²SCAN+rVV10": {"on_each_member's_sign": {"agree": 6, "disagree": 0}, "on_each_pair's_order": {"agree": 5, "disagree": 0, "too_close_to_tell": 10}, "mean_difference": 0.0333, "mean_absolute_difference_as_percent_of_the_mean_size": 11.6, "mean_absolute_difference_in_changes_between_members_as_percent_of_their_mean_size": 12.7}, "ωB97M-V against r²SCAN+rVV10": {"on_each_member's_sign": {"agree": 4, "disagree": 0}, "on_each_pair's_order": {"agree": 3, "disagree": 0, "too_close_to_tell": 3}, "mean_difference": 0.0025, "mean_absolute_difference_as_percent_of_the_mean_size": 0.9, "mean_absolute_difference_in_changes_between_members_as_percent_of_their_mean_size": 8.1}, "RPBE against r²SCAN+rVV10": {"on_each_member's_sign": {"agree": 0, "disagree": 6}, "on_each_pair's_order": {"agree": 2, "disagree": 0, "too_close_to_tell": 13}, "mean_difference": 0.42, "mean_absolute_difference_as_percent_of_the_mean_size": 145.7, "mean_absolute_difference_in_changes_between_members_as_percent_of_their_mean_size": 79.4}}}, {"quantity": "the reaction energy, in eV", "methods_and_checks": ["Plane-wave PAW DFT on slabs in the DFT code, with no zero-point terms. A learned potential proposed the structures, r²SCAN+rVV10 converged them, and any other method is a single point on those. Where 17 saddles from the same search were set against experiments, mostly for small molecules on silicon and metals, r²SCAN+rVV10's energy from the gas was off by 0.38 eV on average (70% of their mean size), and too low in 16. Against seven measured activation energies of eliminations from silanes, halodisilanes and germanes in the gas, r²SCAN+rVV10 with zero-point terms was off by 0.18 eV on average (8%), and missed our mark on the changes between like reactions (0.28 eV off, or about 100% of their mean size). On those molecules ωB97M-V (7%) and CCSD(T) (5%) met our marks. The highest step of one atom's removal didn't predict the measured activation energies of eight whole etches of Si and SiO₂, and missed our mark. Three of those, all by halogens or their atoms, had a stage for which no path to a stable product was found, and the other five were off by 0.8 eV on average (about 80%). RPBE has no dispersion term, so can put a state that dispersion binds, as it does a large adsorbed molecule, far too high. The methods' agreement is therefore also counted without it."], "members": [{"member": "Si(100)-(2×1), with one H on each dimer atom; site 1; (*Si)₂(*SiH)SiH; bond to *Si (a back bond)", "note": "Its own record lists a doubt. A search for the etchant's first reaction there has a record of its own.", "r²SCAN+rVV10": -4.17, "HSE06-D3(BJ)": -4.0, "rev-vdW-DF2": -3.87, "RPBE": -3.15, "ωB97M-V": -4.27}, {"member": "Si(100)-(2×1), with one H on each dimer atom; site 1; (*Si)₂(*SiH)SiH; bond to *SiH (a dimer bond)", "note": "Its own record lists a doubt. It's to the lowest product found. The path's own is -5.04 eV in r²SCAN+rVV10.", "r²SCAN+rVV10": -5.28, "HSE06-D3(BJ)": -5.14, "rev-vdW-DF2": -4.98, "RPBE": -4.32}, {"member": "Si(111), with one H on each top Si atom; site 1; (*Si)₃SiH; bond to *Si (a back bond)", "note": "Its own record lists a doubt. A search for the etchant's first reaction there has a record of its own.", "r²SCAN+rVV10": -3.51, "HSE06-D3(BJ)": -3.37, "rev-vdW-DF2": -3.22, "RPBE": -2.43, "ωB97M-V": -3.61}, {"member": "Si₀.₅Ge₀.₅(100)-(2×1), with one H on each dimer atom; site 1; (*Ge)₂(*SiH)GeH; bond to *Ge (a back bond)", "note": "Its own record lists a doubt. It's to the lowest product found, which is at another bond or site than the path. The path's own is -2.81 eV in r²SCAN+rVV10.", "r²SCAN+rVV10": -2.92, "HSE06-D3(BJ)": -2.71, "rev-vdW-DF2": -2.77, "RPBE": -2.17}, {"member": "Si₀.₅Ge₀.₅(100)-(2×1), with one H on each dimer atom; site 1; (*Ge)₂(*SiH)GeH; bond to *SiH (a dimer bond)", "note": "Its own record lists a doubt. A search for the etchant's first reaction there has a record of its own.", "r²SCAN+rVV10": -4.71, "HSE06-D3(BJ)": -4.58, "rev-vdW-DF2": -4.44, "RPBE": -3.85, "ωB97M-V": -4.73}, {"member": "Si₀.₅Ge₀.₅(100)-(2×1), with one H on each dimer atom; site 2; (*Ge)(*GeH)(*Si)SiH; bond to *GeH (a dimer bond)", "note": "Its own record lists a doubt. A search for the etchant's first reaction there has a record of its own.", "r²SCAN+rVV10": -4.71, "HSE06-D3(BJ)": -4.58, "rev-vdW-DF2": -4.44, "RPBE": -3.85, "ωB97M-V": -4.74}, {"member": "Si₀.₅Ge₀.₅(100)-(2×1), with one H on each dimer atom; site 3; (*Si)₂(*SiH)GeH; bond to *Si (a back bond)", "note": "Its own record lists a doubt. A search for the etchant's first reaction there has a record of its own.", "r²SCAN+rVV10": -3.55, "HSE06-D3(BJ)": -3.35, "rev-vdW-DF2": -3.34, "RPBE": -2.69, "ωB97M-V": -3.56}, {"member": "Si₀.₅Ge₀.₅(100)-(2×1), with one H on each dimer atom; site 3; (*Si)₂(*SiH)GeH; bond to *SiH (a dimer bond)", "note": "Its own record lists a doubt. A search for the etchant's first reaction there has a record of its own.", "r²SCAN+rVV10": -4.66, "HSE06-D3(BJ)": -4.52, "rev-vdW-DF2": -4.38, "RPBE": -3.79, "ωB97M-V": -4.69}, {"member": "Si₀.₅Ge₀.₅(100)-(2×1), with one H on each dimer atom; site 4; (*Ge)₂(*GeH)SiH; bond to *GeH (a dimer bond)", "note": "Its own record lists a doubt. A search for the etchant's first reaction there has a record of its own.", "r²SCAN+rVV10": -4.66, "HSE06-D3(BJ)": -4.52, "rev-vdW-DF2": -4.38, "RPBE": -3.79, "ωB97M-V": -4.69}, {"member": "diamond(100)-(2×1), with one H on each dimer atom; site 1; (*C)₂(*CH)CH; bond to *CH (a dimer bond)", "note": "Its own record lists a doubt. A search for the etchant's first reaction there has a record of its own. It's to the lowest product found. The first search's product gives -0.19 eV in r²SCAN+rVV10.", "r²SCAN+rVV10": -0.56, "HSE06-D3(BJ)": -0.47, "rev-vdW-DF2": -0.34, "RPBE": 0.63, "ωB97M-V": -0.57}], "agreement": {"margin": 0.03, "all methods but RPBE": {"on_each_member's_sign": {"agree": 10, "disagree": 0}, "on_each_pair's_order": {"agree": 42, "disagree": 1, "too_close_to_tell": 2}}, "all methods": {"on_each_member's_sign": {"agree": 9, "disagree": 1}, "on_each_pair's_order": {"agree": 42, "disagree": 1, "too_close_to_tell": 2}}, "HSE06-D3(BJ) against r²SCAN+rVV10": {"on_each_member's_sign": {"agree": 10, "disagree": 0}, "on_each_pair's_order": {"agree": 42, "disagree": 0, "too_close_to_tell": 3}, "mean_difference": 0.149, "mean_absolute_difference_as_percent_of_the_mean_size": 3.8, "mean_absolute_difference_in_changes_between_members_as_percent_of_their_mean_size": 2.7}, "rev-vdW-DF2 against r²SCAN+rVV10": {"on_each_member's_sign": {"agree": 10, "disagree": 0}, "on_each_pair's_order": {"agree": 43, "disagree": 0, "too_close_to_tell": 2}, "mean_difference": 0.257, "mean_absolute_difference_as_percent_of_the_mean_size": 6.6, "mean_absolute_difference_in_changes_between_members_as_percent_of_their_mean_size": 3.7}, "ωB97M-V against r²SCAN+rVV10": {"on_each_member's_sign": {"agree": 8, "disagree": 0}, "on_each_pair's_order": {"agree": 25, "disagree": 1, "too_close_to_tell": 2}, "mean_difference": -0.0413, "mean_absolute_difference_as_percent_of_the_mean_size": 1.1, "mean_absolute_difference_in_changes_between_members_as_percent_of_their_mean_size": 2.9}, "RPBE against r²SCAN+rVV10": {"on_each_member's_sign": {"agree": 9, "disagree": 1}, "on_each_pair's_order": {"agree": 43, "disagree": 0, "too_close_to_tell": 2}, "mean_difference": 0.932, "mean_absolute_difference_as_percent_of_the_mean_size": 24.1, "mean_absolute_difference_in_changes_between_members_as_percent_of_their_mean_size": 10.2}}}]}